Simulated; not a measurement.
{"formula": "ZnS", "space_group": "P3m1", "property": "orbital make-up of the electronic states", "method": {"name": "r²SCAN, with Löwdin's projections of the states", "program": "our DFT code", "known_error": "In our tests on 61 crystals, our DFT code and VASP agreed within 0.05 eV on a centre and 1 point on a share nine times in ten, but another choice of orbitals often changes a share by 10 to 60% of itself, and typically moves a centre by 0.1 eV, or by 0.3 for an early metal's d and 0.7 for a metal's p."}, "notes": ["Our DFT code projects the states on free atoms' orbitals, made orthogonal by Löwdin's method, and our own script averages over energy, so counts and shares are approximate.", "A shell's centre is the mean energy of the middle 80% of its filled states, over all its element's atoms, and its marks are the means around their 10% and 90% points. Its count includes its share of the bonds, so a formally empty shell has one too.", "In our tests against measurement (in arXiv:1505.05245 and arXiv:2007.11150), r²SCAN put the d states of Zn and Cd 1.6 to 3.2 eV too high.", "Energies are from the valence-band top, and states are counted down to −17 eV. A shell may have gaps between its marks, so its centre is a mean and needn't be a level. Weight in a distant band can pull a mark far out, and the centre too.", "The shares of the highest filled and the lowest empty state are means over any states that are degenerate with them. Those within 0.3 eV can differ, since a flatter band nearby can outweigh that state.", "The remaining notes are on the crystal's structure and ground state.", "The gap in r²SCAN is typically 20 to 30% too narrow, by our tests."], "caution": "Some of these results are doubtful; see the notes after them.", "values": {"filled_shells": {"Zn 3d": {"electrons_per_atom": 10.0, "centre_eV": -6.13, "lower_mark_eV": -6.5, "upper_mark_eV": -5.2}, "S 3p": {"electrons_per_atom": 5.2, "centre_eV": -2.62, "lower_mark_eV": -5.8, "upper_mark_eV": -0.8}}, "shares_within_0.3_eV_of_the_valence_band_top_percent": {"S 3p": 88, "Zn 3d": 10, "the rest": 2}, "shares_within_0.3_eV_of_the_conduction_band_bottom_percent": {"S 3p": 5, "the rest": 95}, "shares_of_the_highest_filled_state_percent": {"S 3p": 89, "Zn 3d": 10, "the rest": 1}, "shares_of_the_lowest_empty_state_percent": {"the rest": 100}}, "structure": {"cell": {"a": 3.81, "c": 49.821}, "sites": [["Zn", "1a", 0, 0, 0], ["Zn", "1a", 0, 0, 0.1251], ["Zn", "1a", 0, 0, 0.3125], ["Zn", "1a", 0, 0, 0.4376], ["Zn", "1a", 0, 0, 0.6875], ["Zn", "1a", 0, 0, 0.8127], ["Zn", "1b", "1/3", "2/3", 0.0625], ["Zn", "1b", "1/3", "2/3", 0.25], ["Zn", "1b", "1/3", "2/3", 0.5], ["Zn", "1b", "1/3", "2/3", 0.6251], ["Zn", "1b", "1/3", "2/3", 0.8751], ["Zn", "1c", "2/3", "1/3", 0.1876], ["Zn", "1c", "2/3", "1/3", 0.375], ["Zn", "1c", "2/3", "1/3", 0.5625], ["Zn", "1c", "2/3", "1/3", 0.7501], ["Zn", "1c", "2/3", "1/3", 0.9375], ["S", "1a", 0, 0, 0.0468], ["S", "1a", 0, 0, 0.1719], ["S", "1a", 0, 0, 0.3593], ["S", "1a", 0, 0, 0.4844], ["S", "1a", 0, 0, 0.7344], ["S", "1a", 0, 0, 0.8595], ["S", "1b", "1/3", "2/3", 0.1095], ["S", "1b", "1/3", "2/3", 0.2968], ["S", "1b", "1/3", "2/3", 0.5468], ["S", "1b", "1/3", "2/3", 0.6719], ["S", "1b", "1/3", "2/3", 0.9219], ["S", "1c", "2/3", "1/3", 0.2344], ["S", "1c", "2/3", "1/3", 0.4219], ["S", "1c", "2/3", "1/3", 0.6095], ["S", "1c", "2/3", "1/3", 0.797], ["S", "1c", "2/3", "1/3", 0.9844]], "relaxed_in": "r²SCAN", "starting_structure": "a calculated one from the Materials Project"}, "ground_state": {"method": "r²SCAN", "program": "our DFT code", "energy_above_hull_meV_per_atom": 0, "magnetic_order": "none"}, "notes_on_the_results": {"notes": ["The rest of the states lies in shells that aren't named, such as most elements' outer s, or in no orbital, as between the atoms. At the conduction-band bottom it is so large that the named shells are a poor description. Most metals' empty p shells aren't projected on, so their neighbours' counts and shares take in part of that weight."]}, "run_times": {"this_property": ["Our DFT code, r²SCAN single point with density of states (32 atoms, 192 k-points, 867-point k-mesh for the density of states): 2.9 min on 16 vCPUs (AMD EPYC)."]}}